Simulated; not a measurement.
{"formula": "ZrMnPt2", "space_group": "I-4m2", "property": "magnetic ground state among collinear orders", "method": {"name": "r²SCAN", "program": "dft", "known_error": "On metals of V to Ni other than oxides and halides in our tests, it told rightly whether a magnet has a net moment or is an antiferromagnet in 82 of 96, made strong magnets' net moments 14% too large on average, and gave moments to 13 of 22 that have no magnetic order. Its competing phases and elements may have used any of our builds. Put on one zero, their energies agreed within 0.13 meV per atom in nine of ten, but about one magnetic run in fifty ended in another state."}, "notes": ["The moments are spins alone, and a site's is that within a sphere whose radius is about 0.4 of its atom's shortest bond.", "A label such as Pt1 counts that element's sites, in the structure's order.", "The values with spin–orbit coupling rest on a further run, with no atom moved and the spins started along c. All the others leave it out.", "Moments that are too large can reverse the polarisation's sign, as they do in iron.", "In our tests r²SCAN made most magnetic metals' net moments too large, a few by over half. A weak moment can be several times too large, and even a large one may not be real."], "caution": "Some of these results are doubtful; see the notes after them.", "structure": {"cell": {"a": 3.928, "c": 8.484}, "sites": [["Zr", "2a", 0, 0, 0], ["Mn", "2c", 0, 0.5, 0.25], ["Pt", "2b", 0, 0, 0.5], ["Pt", "2d", 0, 0.5, 0.75]], "relaxed_in": "r²SCAN", "starting_structure": "a calculated one from the Alexandria database"}, "values": {"magnetic_order": "ferromagnetic", "kind_of_order_is_decided_in_this_method": true, "net_moment_μB_per_formula_unit": 3.83, "magnetisation_T": 0.68, "site_moments_μB": {"Zr": -0.18, "Mn": 3.9, "Pt1": 0.12, "Pt2": 0.13}, "spin_polarisation_at_fermi_level_percent": -34, "with_spin_orbit": {"sizes_of_spin_moments_μB": {"Zr": 0.16, "Mn": 3.9}, "net_spin_moment_μB_per_formula_unit": 3.85}, "without_it_on_the_same_k_points": {"sizes_of_spin_moments_μB": {"Zr": 0.17, "Mn": 3.9}, "net_spin_moment_μB_per_formula_unit": 3.85}, "list_of_orders": [{"order": "parallel spins", "energy_meV_per_magnetic_atom": 0}, {"order": "spins opposed in 1/4 of the Mn–Mn pairs at 3.93 Å and 1/4 at 5.07 Å", "energy_meV_per_magnetic_atom": 15.4}, {"order": "spins opposed in half of the Mn–Mn pairs at 3.93 Å and half at 5.07 Å", "energy_meV_per_magnetic_atom": 38}, {"order": "spins opposed in none of the Mn–Mn pairs at 3.93 Å and all at 5.07 Å", "energy_meV_per_magnetic_atom": 137}, {"order": "spins opposed in all of the Mn–Mn pairs at 3.93 Å and half at 5.07 Å", "energy_meV_per_magnetic_atom": 168}]}, "ground_state": {"method": "r²SCAN", "program": "dft", "energy_above_hull_meV_per_atom": 70}, "notes_on_the_results": {"notes": ["By their coarse meshes of k-points, the list's energies can be several meV off.", "The polarisation is averaged over about 0.1 eV, and is negative since it favours the minority spin.", "This is the lowest state found from five collinear starts. The list's distances and energies, per Mn, are from rougher runs with fewer k-points, on the structure relaxed from parallel spins. With the two compared states relaxed and with the full k-points, the best other state of short period (spins opposed in half of the pairs at 3.93 Å and half at 5.07 Å) lies 30 meV per Mn higher. An order that turns over less often, as with two layers up and two down, or unevenly, as with one spin in four, lies closer to parallel spins, at +15.7 meV per Mn with the full k-points, but isn't counted as the best other state."]}}